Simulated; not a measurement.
{"formula": "Ca3GeN3", "space_group": "R-3", "property": "effective masses", "method": {"name": "r²SCAN without spin–orbit coupling or phonons, as the bare bands' conductivity masses, averaged over each edge's carriers at 300 K", "program": "The DFT code and BoltzTraP2 26.3.1", "known_error": "In our tests against HSE06 with spin–orbit coupling, r²SCAN's mean masses were 8% off for the electrons of 12 semiconductors and 13% off for the holes of nine, which were mostly too light."}, "notes": ["A carrier's mass is the harmonic mean over directions.", "The distance to the next band is the least at one k-point, among the states within 0.1 eV of the edge.", "Coordinates of k are in the reciprocal axes of the conventional cell."], "values": {"electron_mass_mₑ": 0.87, "electron_masses_by_direction_mₑ": {"in the ab plane": 0.73, "along c": 1.4}, "electron_density_of_states_mass_mₑ": 0.92, "effective_density_of_conduction_states_at_300_K_per_cm3": 2.2e+19, "conduction_bottom_at": "Γ", "distance_to_the_next_conduction_band_eV": 2.11, "hole_mass_mₑ": 1.5, "hole_masses_by_direction_mₑ": {"in the ab plane": 3.3, "along c": 0.69}, "hole_density_of_states_mass_mₑ": 3.1, "effective_density_of_valence_states_at_300_K_per_cm3": 1.4e+20, "valence_top_at": "near k = (0, 0, 0.6)", "distance_to_the_next_valence_band_eV": 0.92}, "structure": {"cell": {"a": 9.176, "c": 9.29}, "sites": [["Ca", "18f", 0.047, 0.2783, 0.1754], ["Ge", "6c", 0, 0, 0.3695], ["N", "18f", 0.0425, 0.2143, 0.6951]], "relaxed_in": "r²SCAN", "starting_structure": "a calculated one from the Open Quantum Materials Database"}, "ground_state": {"method": "r²SCAN", "program": "dft", "energy_above_hull_meV_per_atom": 0, "magnetic_order": "none"}, "notes_on_the_results": {"notes": ["The remaining notes are on the crystal's structure and ground state.", "At its size, the gap in r²SCAN is typically 20 to 40% too narrow, by our tests, and can be under half the real one."]}, "run_times": {"this_property": ["r²SCAN single point with band energies, 5 runs (14 atoms, 5×5×5 k-mesh): from 5 s (bands at 46 k-points) to 20 s (bands at 320 k-points) on 16 vCPUs (AMD EPYC), summing to 62 s.", "BoltzTraP2, band interpolation and Boltzmann transport (14 atoms, 2 bands, 558 irreducible k-points): 4 s on 4 vCPUs (Intel Xeon).", "Together these used 17 vCPU-minutes."]}}